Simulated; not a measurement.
{"material": "amorphous Al₁₃Te₈₇ oxide", "family": "optical oxide films and glasses", "design": {"base": "Te", "second": "Al", "second_percent": 13, "third": null, "third_percent": 0, "fourth": null, "fourth_percent": 0}, "nominal_atomic_percent": {"Al": 4.43, "O": 65.93, "Te": 29.64}, "method": "One cell of this glass, which learned potentials quenched from the melt and DFT then relaxed. One cell's values scatter about the glass's. Springs kept the hot anions from pairing. So fast a quench leaves more disorder than a real glass has, and the composition may really crystallise or unmix. VASP then calculated the cells in r²SCAN+rVV10 at one k-point, without spin. A cell counts as relaxed if no force is over 0.15 eV/Å. A learned potential proposes how the ions follow a strain or a field, and directions in which it slides are pinned. That can leave one cell's modulus a fifth too high. The moduli are Voigt's averages, an upper bound. Neighbours are counted within 1.32 times the cation's usual distance to its three nearest anions, and their means are over the cations. The mean bond length averages each kind of bond's median. The formation energy is from the elements' crystals and molecules, whose runs had their own cutoff and k-meshes, with no correction. The electrons' responses are plain r²SCAN's. The spectrum is of independent electrons on a finer mesh, with the empty bands raised by HSE06's shift. Tauc's line is fitted where α is 30,000 to 200,000 per cm, and no gap is given where it ends well below the cells' lowest transitions. The index is at 633 nm, from ε∞ in a finite field, with that spectrum's dispersion.", "check_against_measurements": {"summary": "Against measurements on dense films and bulk glasses of oxides and oxynitrides, this method's mean error, and its root-mean-square error in a change, were: density 1% low and 5% (45 cases); Young's modulus 18% low and 21% (29 cases); index 1% high and 3% (34 cases); dielectric constant κ 3% low and 37% (76 cases); Tauc gap 13% low and 23% (31 cases, and 1 with no value). Over amorphous materials of all sorts, they were 1% high and 2% for 50 bond lengths, and 1% high and 13% for 53 coordination numbers. No formation energy or thermal conductivity was compared.", "properties": {"density": {"bar": "met", "least_change_taken_as_resolved": "12%"}, "Young's modulus": {"bar": "missed, with an error in a change of 21% (23% among films), against a bar of 11% and 64% for predicting no change", "least_change_taken_as_resolved": "26%"}, "refractive index": {"bar": "missed, with an error in a change of 4.1% among films, against a bar of 3.5% and 19% for predicting no change", "least_change_taken_as_resolved": "7%"}, "dielectric constant κ": {"bar": "missed, with an error in a change of 37% (45% among films), against a bar of 15% and 90% for predicting no change", "least_change_taken_as_resolved": "57%"}, "Tauc gap": {"bar": "missed, with an error in a change of 23%, against a bar of 9% and 39% for predicting no change", "least_change_taken_as_resolved": "26%"}, "mean bond length": {"bar": "missed, with an error in a change of 2.7% among films, against a bar of 2% and 22% for predicting no change", "least_change_taken_as_resolved": "4%"}, "mean coordination number": {"bar": "missed, with an error in a change of 13% (15% among films), against a bar of 10% and 69% for predicting no change", "least_change_taken_as_resolved": "17%"}}}, "atoms_in_the_cell": {"Al": 4, "O": 66, "Te": 30}, "density_g_per_cm3": 5.55, "youngs_modulus_gpa": 56.162, "mean_coordination": 4.088, "mean_bond_length_angstrom": 1.948, "formation_energy_ev_per_atom": -1.31, "bulk_modulus_gpa": 39.782, "shear_modulus_gpa": 22.203, "failures": [], "structure_from_the_learned_potential": {"cubic_cell_side_angstrom": 11.308, "positions_angstrom": {"Al": [[2.61, 11.219, 10.796], [2.907, 2.852, 3.888], [9.817, 9.065, 3.446], [9.938, 8.396, 8.403]], "O": [[4.47, 7.767, 9.105], [7.917, 7.015, 3.317], [11.308, 9.433, 7.688], [10.774, 4.753, 4.706], [10.602, 7.288, 6.906], [6.293, 1.492, 6.344], [7.882, 0.713, 10.267], [10.656, 0.677, 10.841], [3.79, 9.99, 10.207], [3.913, 2.061, 5.171], [10.127, 7.298, 9.786], [1.036, 11.089, 5.601], [7.052, 8.203, 1.289], [9.668, 4.87, 10.917], [1.869, 6.225, 4.891], [5.141, 6.754, 3.176], [3.824, 0.947, 0.296], [4.578, 9.477, 6.452], [10.052, 2.841, 9.051], [8.149, 9.738, 3.267], [9.805, 8.217, 1.761], [1.813, 3.852, 2.754], [4.071, 4.467, 4.222], [11.054, 2.606, 1.632], [5.962, 5.322, 0.01], [1.321, 2.765, 5.062], [7.217, 3.924, 9.542], [9.473, 5.064, 7.647], [6.893, 5.661, 7.136], [1.345, 8.381, 1.67], [6.94, 8.142, 5.367], [10.007, 9.553, 5.195], [1.329, 2.599, 7.684], [10.99, 10.318, 2.765], [8.34, 7.833, 7.684], [2.174, 1.126, 3.449], [8.048, 1.06, 1.603], [6.152, 10.634, 0.509], [4.069, 2.665, 2.426], [3.534, 6.92, 0.657], [6.524, 9.707, 9.392], [5.298, 11.029, 4.155], [8.606, 0.91, 7.805], [10.783, 7.535, 4.085], [9.789, 5.491, 2.397], [2.33, 1.118, 9.517], [4.205, 9.33, 1.556], [3.08, 4.369, 6.601], [6.595, 2.09, 3.757], [0.604, 3.225, 10.681], [2.457, 7.023, 7.356], [9.664, 9.906, 9.407], [1.723, 11.001, 1.032], [5.745, 2.525, 0.231], [0.824, 5.945, 0.022], [3.033, 9.301, 4.101], [4.775, 4.831, 8.552], [10.379, 2.724, 6.429], [6.578, 4.343, 2.429], [4.213, 2.076, 7.83], [7.217, 10.304, 7.042], [2.865, 4.203, 0.306], [8.848, 1.667, 4.724], [1.177, 10.281, 9.918], [7.809, 4.216, 5.213], [1.827, 7.719, 9.873]], "Te": [[6.349, 8.598, 7.105], [5.076, 1.266, 1.607], [8.648, 6.274, 6.399], [1.702, 2.823, 1.132], [10.135, 2.569, 11.155], [8.575, 6.823, 1.478], [0.227, 8.669, 5.855], [4.956, 3.072, 6.331], [6.92, 0.256, 8.598], [0.576, 3.954, 6.357], [0.139, 5.856, 3.316], [3.415, 6.125, 5.902], [2.749, 2.81, 8.899], [8.226, 3.256, 3.704], [2.652, 5.937, 10.637], [6.317, 5.641, 9.066], [2.848, 8.583, 8.558], [3.733, 10.708, 5.175], [0.482, 0.922, 4.27], [7.178, 0.569, 4.865], [11.055, 11.152, 8.987], [4.738, 5.013, 2.481], [0.277, 9.83, 0.97], [5.302, 9.026, 10.926], [8.106, 10.901, 0.516], [10.927, 5.606, 9.778], [7.102, 3.857, 0.276], [8.853, 2.958, 7.617], [6.638, 8.506, 3.267], [3.119, 8.075, 2.416]]}}, "structure_relaxed_by_dft": {"cubic_cell_side_angstrom": 11.431, "positions_angstrom": {"Al": [[2.63, 11.34, 10.891], [2.929, 2.874, 3.887], [9.977, 9.158, 3.506], [10.057, 8.48, 8.486]], "O": [[4.54, 7.861, 9.217], [8.008, 7.073, 3.383], [11.426, 9.526, 7.763], [10.918, 4.824, 4.796], [10.708, 7.384, 6.971], [6.306, 1.517, 6.374], [7.927, 0.695, 10.358], [10.754, 0.7, 10.904], [3.815, 10.079, 10.342], [3.925, 2.099, 5.195], [10.262, 7.368, 9.86], [1.101, 11.211, 5.637], [7.195, 8.312, 1.369], [9.777, 4.925, 11.002], [1.9, 6.304, 4.962], [5.187, 6.812, 3.159], [3.857, 0.942, 0.288], [4.678, 9.544, 6.474], [10.148, 2.889, 9.121], [8.281, 9.783, 3.382], [9.935, 8.289, 1.831], [1.788, 3.844, 2.785], [4.106, 4.499, 4.216], [11.155, 2.66, 1.589], [6.037, 5.362, 0.021], [1.321, 2.788, 5.134], [7.255, 3.956, 9.658], [9.573, 5.117, 7.706], [6.99, 5.729, 7.271], [1.413, 8.523, 1.705], [7.053, 8.226, 5.459], [10.178, 9.654, 5.255], [1.362, 2.625, 7.772], [11.144, 10.409, 2.8], [8.443, 7.913, 7.785], [2.153, 1.167, 3.476], [8.134, 1.011, 1.596], [6.211, 10.739, 0.495], [4.072, 2.654, 2.423], [3.505, 6.935, 0.704], [6.561, 9.865, 9.481], [5.359, 11.156, 4.184], [8.659, 0.958, 7.914], [10.929, 7.609, 4.16], [9.913, 5.582, 2.481], [2.423, 1.113, 9.579], [4.277, 9.362, 1.54], [3.104, 4.423, 6.642], [6.637, 2.123, 3.766], [0.597, 3.24, 10.776], [2.524, 7.07, 7.457], [9.789, 10.003, 9.493], [1.73, 11.136, 1.007], [5.787, 2.575, 0.263], [0.805, 6.021, 11.416], [3.163, 9.393, 4.107], [4.825, 4.89, 8.661], [10.503, 2.751, 6.512], [6.647, 4.394, 2.469], [4.219, 2.122, 7.856], [7.287, 10.446, 7.124], [2.796, 4.264, 0.343], [8.834, 1.777, 4.855], [1.185, 10.419, 10.006], [7.82, 4.308, 5.232], [1.887, 7.797, 9.989]], "Te": [[6.442, 8.726, 7.161], [5.086, 1.296, 1.596], [8.715, 6.348, 6.514], [1.674, 2.857, 1.148], [10.265, 2.593, 11.229], [8.696, 6.907, 1.562], [0.228, 8.749, 5.956], [4.96, 3.095, 6.353], [6.988, 0.27, 8.679], [0.579, 3.961, 6.437], [0.133, 5.927, 3.407], [3.43, 6.183, 5.977], [2.784, 2.81, 8.975], [8.241, 3.328, 3.753], [2.645, 5.975, 10.786], [6.365, 5.687, 9.178], [2.908, 8.623, 8.667], [3.825, 10.776, 5.21], [0.511, 0.949, 4.364], [7.219, 0.642, 4.907], [11.174, 11.247, 9.091], [4.811, 5.068, 2.512], [0.315, 9.934, 1.027], [5.36, 9.167, 11.022], [8.162, 11.01, 0.476], [11.035, 5.673, 9.884], [7.16, 3.891, 0.255], [8.97, 2.985, 7.69], [6.781, 8.595, 3.319], [3.19, 8.14, 2.424]]}}, "run_times": ["melt and quench on the learned potential PET-MAD-S 1.6 (with VASP's single points, to correct its pressure), 6 runs (97 to 102 atoms): 5,020 to 8,030 s each on 4 vCPUs (AMD EPYC, Intel Xeon).", "r²SCAN+rVV10 relaxation in VASP, 6 runs (97 to 102 atoms): 309 to 1,465 s each on 16 vCPUs (AMD EPYC, Intel Xeon).", "r²SCAN response to a field in VASP, 4 runs (97 to 102 atoms): 992 to 2,359 s each on 16 vCPUs (AMD EPYC, Intel Xeon).", "r²SCAN+rVV10 force constants in VASP, 4 runs (97 to 102 atoms): 324 to 596 s each on 16 vCPUs (AMD EPYC, Intel Xeon).", "r²SCAN+rVV10 elastic constants in VASP, 6 runs (97 to 102 atoms): 440 to 1,053 s each on 16 vCPUs (AMD EPYC, Intel Xeon).", "HSE06 levels in VASP, 4 runs (97 to 102 atoms): 136 to 215 s each on 16 vCPUs (AMD EPYC, Intel Xeon).", "r²SCAN optical spectrum in VASP, 4 runs (97 to 102 atoms): 352 to 910 s each on 16 vCPUs (AMD EPYC, Intel Xeon)."]}